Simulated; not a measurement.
{"fragment": "SiH3N(CH3)2", "formula": "SiC2H9N", "covered_by": "acac*, 3 in the cell, or 1.9 a nm²", "abbreviations": {"acac": "acetylacetonate, C5H7O2"}, "face": "NiSi(111)", "about": "Part of a network of reactions for the thermal atomic layer deposition of NiSi on itself. The slab was cut from the crystal at rev-vdW-DF2's lattice (a = 5.156, b = 3.364, c = 5.600 Å), and is 8.2 Å thick, with its lowest 57% of atoms held and Ni and Si outermost. In rev-vdW-DF2 it had the lowest surface energy, by only 1 to 3%, of 39 endings of 9 low-index faces that aren't polar, each in its smallest cell, at chemical potentials midway between those of the film's equilibria with its two neighbouring solids. In rev-vdW-DF2's tests of this slab with Cl, CO and an adatom, a finer k-mesh than the energies' moved an energy of adsorption by up to 0.01 eV (0.8%), a wider cell (where the site was the same) by 0.009 eV (0.7%), and more held layers by 0.03 eV (2.3%), where the percentages are of those energies' mean size.", "method": "Plane-wave PAW DFT in our DFT code. rev-vdW-DF2 made the structures and vibrations, from starts that learned potentials proposed, and r²SCAN+rVV10, optB88-vdW and RPBE are single points on those structures. optB88-vdW is close kin to rev-vdW-DF2, so their agreement shows little. RPBE has no dispersion, so it binds large fragments too weakly, to the slab and to each other. A star marks what is adsorbed. Energies are electronic, with no zero-point energy unless they say so. PET-MAD ran with D3 dispersion. The slab is Ni56Si64, with its lowest 68 atoms held, in a cell of 1.54 nm² by 27.5 Å, with a dipole correction. Its k-mesh is 2×2 shifted for structures and 3×3 shifted for energies, which are extrapolated from a Gaussian smearing of 0.2 eV. Each energy had a search for lower electronic states. rev-vdW-DF2's also tested for a magnet, and the other methods have spin only where it found one. In a bond or a structure the slab's atoms are marked (s) and the layer's (l), and z is from the slab's highest atom under the layer alone. Atoms count as bonded within 1.22 times the sum of their covalent radii plus 0.1 Å, and hollows of different stacking aren't told apart. Wavenumbers are with the slab held still, so by the reduced mass the stretch of a bond to one of its atoms is too low, by up to about half where that atom is much the lighter. The layer is held still too, so the stretch of a heavy atom's bond to one of its light atoms can be several times too low. The layer's copies are spectators, and whatever the equation names is added to them. Every structure has that same count, which stay whole on the slab but are arranged anew, and its energy is taken against the layer alone, as its own search arranged it, which needn't be the lowest way. What is added can squeeze the spectators into the rest of a small cell, which can cost more than on a wide face at this coverage. Only a metal atom that is added, bare or in a complex, may bond to spectators, and not if one of its ligands is their like. Any other bond to one counts as another species, and so as another step. Whether such a layer would form, or last at a process's temperature, isn't tested here.", "the_layer_alone_in_rev-vdW-DF2": {"copies_by_their_bonds": {"C to 1 Ni; C to 1 Si; O to 1 Si (×2)": 2, "C to 1 Si (×2); O to 1 Ni; O to 1 Si": 1}}, "known_errors": ["Against 9 binding energies of H, O and small molecules on Ru, Rh and Ir, derived from measurements, the mean absolute error was 0.33 eV (29% of the mean size) in rev-vdW-DF2, 0.49 (43%) in r²SCAN+rVV10, 0.33 (29%) in optB88-vdW and 0.29 (25%) in RPBE. In rev-vdW-DF2, all of them were too strong. RPBE's error is mostly that of NH₃ and two alkanes, which it binds too weakly or not at all. In rev-vdW-DF2, 7 differences between them of over 0.2 eV (0.61 on average) were 25% off, and 100% had the right sign. So rev-vdW-DF2 missed our pass mark (0.2 eV and 25%, with differences under 50% off and 85% right in sign). Trends between faces are barely tested. No measured case had a halogen, a precursor or a large ligand, or was on Mo or a compound.", "That check is of clean faces. Among spectators only two values were checked, water's binding among O on Ru and CO's barrier to burning among O on Rh (with 0.44 of a layer, against the measured 0.5), and the mean absolute error was 0.18 eV (20% of the mean size) in rev-vdW-DF2, 0.33 (37%) in r²SCAN+rVV10, 0.18 (21%) in optB88-vdW and 0.27 (30%) in RPBE. These are too few for a pass.", "A lower arrangement may exist. A fragment that is no step's reactant has seldom had such a start.", "Of 161 random states and tops on covered faces, a search twice as long from another seed found one lower by over 0.1 eV for 29 (18%), by 1.12 eV at most, and only a higher one for 25. It found one for 1 of the 2 that had none.", "In 14 random cases with no spin in the narrower cells, VASP's r²SCAN+rVV10 gave the saddles' heights over their two ends within 0.008 eV of this program's on average (1.0% of their mean size), and 0.04 eV at worst."], "search": "The learned potential PET-MAD relaxed 56 starts, and then 32 changes to the lowest. The starts brought the free molecule down onto the layer or into a hole in it, or took its poses from the clean face, so a lower form may lie behind a barrier. Another learned potential relaxed the lowest again. DFT relaxed 5 of the proposed structures.", "reaction": "SiH3N(CH3)2(g) → SiH3N(CH3)2*", "its_energy_eV": {"covered": {"rev-vdW-DF2": -0.48, "r²SCAN+rVV10": -0.54, "optB88-vdW": -0.63, "RPBE": 0.45, "range": "1.08 eV, 206% of their mean size (0.15 eV without RPBE)", "signs": "differ, but only by RPBE's"}, "clean": {"rev-vdW-DF2": -1.21, "r²SCAN+rVV10": -1.4, "optB88-vdW": -1.24, "RPBE": -0.09}}, "rise_from_the_clean_face_eV": {"rev-vdW-DF2": 0.73, "r²SCAN+rVV10": 0.85, "optB88-vdW": 0.61, "RPBE": 0.54, "range": "0.31 eV, 45% of their mean size (0.24 eV without RPBE)", "signs": "agree"}, "entrance": "PET-MAD pressed the molecule through the layer onto the slab and lifted it off in several ways, and DFT relaxed only the highest point of the lowest one or two, with the height of its centre held and springs that keep its bonds from stretching far, which can raise it. A point whose layer then moved by over 0.8 Å is passed over, so the easiest way in may be lower. It lay 5.7 Å from the slab, and at -0.11 eV against the free molecule in rev-vdW-DF2. So no clear barrier over the gas was seen, but the potential may hide one further in. The layer moved by up to 0.3 Å in that relaxation, so a point further in may lie higher.", "in_rev-vdW-DF2": {"bonded": "it lies clear of the slab", "bonded_on_the_clean_face": "N to 1 Si", "bonds_to_the_slab_Å": "none, and the nearest contact is 2.76 Å", "own_bonds_Å": {"C1–N5": 1.45, "N5–C6": 1.45, "N5–Si10": 1.73, "Si10–H11": 1.5, "Si10–H12": 1.49, "Si10–H13": 1.51}, "bader_charge_e": 0.01, "bader_charges_e": {"C1": 0.36, "N5": -1.45, "C6": 0.35, "Si10": 2.75}, "work_function_eV": {"the_layer_alone": 3.85, "with_it": 3.81}, "wavenumbers_cm-1": "42 56 60 70 90 111 157 229 264 268 293 365 654 675 733 868 900 927 995 1063 1090 1133 1181 1274 1400 1416 1426 1429 1447 1471 1997 2130 2175 2844 2850 2903 2909 2985 3012", "to_the_nearest_spectators_Å": ["H7–H(l) 2.58", "Si10–H(l) 2.96", "Si10–O(l) 3.00"], "structure_Å": "C1 0.00 0.00 5.13; H2 0.01 1.07 5.40; H3 -0.04 -0.59 6.07; H4 0.96 -0.24 4.63; N5 -1.15 -0.30 4.30; C6 -1.21 -1.69 3.89; H7 -0.33 -1.98 3.27; H8 -1.22 -2.36 4.77; H9 -2.11 -1.89 3.29; Si10 -1.99 0.88 3.35; H11 -3.45 0.56 3.37; H12 -1.68 2.19 3.99; H13 -1.58 0.86 1.90; H(l) 1.65 -3.14 2.10; H(l) 0.85 1.14 2.55; O(l) -3.14 3.22 1.88"}, "notes": ["Some of the clean face's values are from a cell of another width.", "SiH3N(CH3)2* is bound differently on the clean face (N to 1 Si), so the two faces' values are of unlike states."], "doubts": ["Some of these results are doubtful; see the notes after them."], "notes_on_the_results": {"doubts": ["In rev-vdW-DF2 1 of 5 starts of SiH3N(CH3)2* didn't stay as they were. The lowest of those became SiH2N(CH3)2* + H*, 0.15 eV above the given state, which may be short-lived.", "In rev-vdW-DF2 1 of 5 starts of SiH3N(CH3)2* on the clean face didn't stay as they were. The lowest of those became SiH2N(CH3)2* + H*, 0.48 eV below the given state, which may be short-lived.", "On PET-MAD 13 of 112 starts of SiH3N(CH3)2* on the clean face broke up, so it may split as it lands. Its state is only the lowest that stayed whole."]}, "run_times": ["a search for a fragment's layers with the learned potential PET-MAD (190 atoms): 1,984 s on 16 vCPUs (AMD EPYC).", "anneals by molecular dynamics, and relaxations with a learned potential, and not DFT (162 atoms): 159 s on one shared H100.", "relaxations with a learned potential, and not DFT, 2 runs (162 to 175 atoms): 2 s each on one shared H100.", "rev-vdW-DF2 relaxation of a slab in our DFT code, 9 runs (162 to 175 atoms): 160 to 664 s each on 16 vCPUs (AMD EPYC).", "rev-vdW-DF2 single point on a slab in our DFT code, with a search for lower electronic states, 4 runs (162 to 175 atoms): 68 to 2,090 s each on 16 vCPUs (AMD EPYC, Intel Xeon).", "a search for a fragment's poses with the learned potential PET-MAD (133 atoms): 1,913 s on 16 vCPUs (Intel Xeon).", "a search for a fragment's poses among spectators with the learned potential PET-MAD (175 atoms): 1,692 s on 16 vCPUs (Intel Xeon).", "r²SCAN+rVV10 single point on a slab in our DFT code, with a search for lower electronic states, 4 runs (162 to 175 atoms): 410 to 480 s each on 16 vCPUs (AMD EPYC, Intel Xeon).", "optB88-vdW single point on a slab in our DFT code, with a search for lower electronic states, 4 runs (162 to 175 atoms): 122 to 323 s each on 16 vCPUs (AMD EPYC, Intel Xeon).", "RPBE single point on a slab in our DFT code, with a search for lower electronic states, 4 runs (162 to 175 atoms): 87 to 287 s each on 16 vCPUs (AMD EPYC, Intel Xeon).", "rev-vdW-DF2 force constants of an adsorbate by finite differences in our DFT code, 3 runs (175 atoms): 600 to 1,101 s each on 16 vCPUs (AMD EPYC, Intel Xeon).", "rev-vdW-DF2 relaxation with a molecule's height held in our DFT code, with the learned potential PET-MAD choosing the steps, 2 runs (175 atoms): 106 to 524 s each on 16 vCPUs (AMD EPYC, Intel Xeon).", "a run of our DFT code that needed more memory, 2 runs (162 to 175 atoms): 351 to 635 s each on 16 vCPUs (AMD EPYC, Intel Xeon).", "rev-vdW-DF2 single point on a slab in our DFT code, with a search for lower electronic states, 2 runs (162 to 175 atoms): 354 to 772 s each on 32 vCPUs (AMD EPYC, Intel Xeon)."]}